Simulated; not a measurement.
{"material": "amorphous SiO₂/largely crystalline HfO₂ with an oxide layer of 50% Sr and 50% Ta", "family": "dipole layers between amorphous silica and largely crystalline hafnia", "design": {"dopant": "Ta", "codopant": "Sr", "share": 50}, "added_cations_1e14_per_cm2": {"Sr": 3.63, "Ta": 3.63}, "method": "Learned potentials made this structure. NEP89 quenched the two films, and PET-MAD relaxed them, and then, with every mass set to 25 u, melted the middle of the stack at 5000 K, held it at 3200 K for 4.5 ps, cooled it to 1400 K in 9 ps and then to 100 K, and relaxed it. r²SCAN at 500 eV (PAW, Γ point, dipole correction) then relaxed it for up to 12 steps, towards 0.12 eV/Å. Atoms tagged 0 stayed where the potentials put them, and those tagged 2 moved as one body. The undoped stacks' and crystalline oxides' values were calculated beforehand in the DFT code, with the same PAW files. A threshold shift is the vacuum step of a blank, which is the same stack with a layer of HfO₂, less this stack's.", "check_against_measurements": "This method missed its check: for six elements, differences between mean shifts were 0.32 V off, where 0.25 was allowed and predicting no change gives 0.44. That supports a large change's direction, and not its size. The other quantities are unchecked. Measured with Sr alone, in other stacks: the most negative of five caps of unknown dose (Kirsch et al., Applied Physics Letters, 2008), whose shifts were 0.25 to 0.6 V in size (Sivasubramani et al., VLSI Symposium 2007).", "limits": "There is no silicon channel, gate metal or fixed charge, and the layer was put at the interface by hand. The potentials have no explicit long-range electrostatics. PET-MAD's energies favour large dipoles more than r²SCAN's do, so it probably exaggerates differences between layers. The slab's free faces can set its gap. The melt's height is fixed by an assumed volume for each oxide, which the added thickness mostly repeats.", "note": "This is one small glass. Its step scatters from glass to glass by 0.6 to 1.2 V, depending on the layer, so only the mean of many is a prediction. A state's shares are as the DFT code divides it among the atoms, and another division would give other shares.", "zero_of_the_shifts": "The blank only adds HfO₂ to HfO₂, which should shift nothing, yet its vacuum step lies 0.26 ± 0.05 V from that of the stack with no layer, for an unknown cause. So the zero of these shifts is unsure by about that much, and those from the blank were mostly more negative than the measured ones.", "threshold_shift_of_all_cells_V": {"mean": -0.627, "standard_error": 0.074, "cells": 128, "mean_from_the_stack_with_no_layer": -0.362}, "r2SCAN": {"vacuum_step_hafnia_less_silica_eV": 0.77, "slab_gap_eV": 3.253, "highest_filled_state_shares": {"Si": 0.0, "O": 0.95, "Hf": 0.05, "Sr": 0.0, "Ta": 0.0}, "lowest_empty_state_shares": {"Si": 0.01, "O": 0.38, "Hf": 0.05, "Sr": 0.01, "Ta": 0.56}, "threshold_shift_V": -1.166, "largest_force_left_eV_per_angstrom": 0.109, "dopants": {"Sr": {"effective_coordination_number": 5.83, "oxygen_bond_angstrom": 2.58, "share_of_its_oxygens_on_Si": 0.35, "share_of_its_oxygens_on_Hf": 0.57}, "Ta": {"effective_coordination_number": 4.99, "oxygen_bond_angstrom": 1.946, "share_of_its_oxygens_on_Si": 0.17, "share_of_its_oxygens_on_Hf": 0.67}}, "Si_O_Si_bridges": 43, "oxygens_on_one_Si": 10, "O_O_bonds": 0}, "structure_from_the_learned_potentials": {"cell_angstrom": [10.5, 10.5, 30.0], "elements": "Si O O Si Si Si Si O O Si Si O Si O O O O O O Si O O Si O O O O Si O Si O Si O O O O O O Si O O O Si O Si O Si Si O Si O Si Si O O Si O O O O O O O Si O Si O O O O O O O O O O Hf O O O O O O Hf Hf O Hf Hf Hf Hf O Hf O O Hf Hf Hf O O O O O O Hf Hf O O O O O O O Hf O O Hf O O O O O Hf O Hf O O O O O O O Hf O Hf O Hf Hf O O O Hf O Hf Hf O O O O O Sr Sr Ta O Ta Ta O O O O O O Sr Ta Sr O O", "tags": "1110011111001010100011011001101010001010101110000111001010011011011101011112112112111111121112112111212211211121221112212111221212211211211122111111111111111111111111", "positions_angstrom": [[0.03, 0.83, 12.793], [4.619, 5.091, 10.311], [2.81, 8.471, 11.06], [3.596, 3.694, 6.464], [5.059, 10.08, 8.284], [8.91, 4.505, 11.562], [9.763, 3.674, 16.772], [9.919, 9.994, 12.108], [9.233, 1.735, 13.134], [1.545, 7.556, 11.399], [6.963, 6.134, 8.052], [6.933, 4.547, 8.342], [9.658, 9.263, 10.698], [4.485, 0.013, 5.074], [5.578, 4.377, 12.633], [4.47, 0.942, 7.588], [1.042, 1.669, 11.849], [0.477, 1.61, 7.731], [4.698, 9.013, 7.136], [1.615, 8.083, 6.923], [3.727, 6.262, 12.668], [10.24, 5.808, 9.171], [4.222, 6.594, 6.417], [10.478, 4.243, 11.246], [8.014, 3.612, 10.591], [10.227, 4.294, 7.073], [6.672, 10.283, 8.451], [3.899, 9.634, 11.216], [2.275, 6.282, 16.006], [5.058, 1.201, 6.071], [8.563, 6.096, 11.409], [3.952, 9.093, 5.672], [9.842, 10.35, 9.519], [4.401, 7.62, 5.136], [2.312, 8.982, 5.714], [0.42, 6.954, 6.851], [1.155, 7.737, 12.99], [8.428, 6.353, 7.349], [4.343, 3.617, 9.633], [5.656, 6.439, 7.159], [0.27, 8.11, 10.548], [4.059, 3.789, 8.012], [2.67, 2.022, 11.879], [3.231, 2.841, 10.568], [7.175, 3.237, 9.254], [4.502, 2.638, 5.62], [7.608, 0.792, 7.552], [0.862, 3.185, 7.548], [8.03, 2.126, 8.423], [7.437, 7.155, 10.846], [4.755, 5.933, 17.462], [0.804, 4.929, 10.016], [9.959, 5.845, 7.59], [2.048, 3.235, 6.448], [8.177, 8.593, 10.934], [10.395, 0.1, 7.985], [6.909, 7.041, 9.354], [1.39, 3.783, 8.975], [3.802, 5.15, 5.816], [4.498, 9.784, 9.738], [3.268, 0.507, 11.772], [8.996, 0.065, 7.123], [9.767, 3.061, 15.261], [4.929, 5.642, 11.86], [0.916, 9.347, 7.724], [8.638, 2.894, 14.087], [5.712, 2.714, 9.7], [5.028, 9.332, 12.364], [6.688, 1.162, 6.236], [1.731, 6.008, 10.83], [2.917, 7.122, 7.332], [6.18, 6.823, 11.818], [3.851, 10.439, 20.832], [6.284, 5.137, 15.154], [9.064, 2.289, 20.267], [6.802, 0.261, 24.926], [6.659, 5.552, 16.992], [7.293, 7.528, 16.484], [8.732, 6.038, 23.286], [9.932, 7.695, 18.061], [4.095, 2.501, 20.703], [9.996, 3.997, 22.545], [1.465, 0.816, 17.991], [2.767, 1.499, 19.424], [0.451, 6.352, 16.872], [7.141, 6.141, 19.046], [0.639, 9.512, 18.365], [5.456, 6.408, 20.281], [0.251, 2.354, 21.504], [5.33, 5.838, 23.796], [9.222, 7.624, 21.181], [5.681, 2.385, 21.945], [2.459, 8.739, 18.217], [3.642, 9.429, 23.754], [5.561, 9.87, 19.986], [10.349, 5.909, 21.963], [7.668, 7.616, 22.58], [4.736, 8.054, 19.223], [7.098, 0.778, 17.043], [7.331, 9.238, 18.446], [6.714, 4.839, 24.77], [10.21, 6.777, 14.958], [0.434, 7.538, 23.05], [5.562, 9.88, 23.736], [2.685, 7.427, 19.688], [3.757, 7.53, 21.503], [7.476, 2.704, 22.836], [6.288, 6.127, 22.052], [9.446, 5.323, 20.154], [1.797, 6.048, 18.479], [2.054, 2.501, 22.671], [1.639, 3.222, 20.166], [2.806, 0.572, 22.498], [6.128, 7.908, 23.906], [6.603, 1.177, 19.522], [8.415, 7.725, 19.365], [8.941, 5.096, 16.972], [6.447, 0.293, 22.119], [4.688, 4.124, 22.773], [6.767, 8.293, 20.783], [3.575, 6.569, 24.298], [2.974, 4.071, 21.57], [3.786, 5.37, 20.053], [8.482, 0.865, 18.777], [8.61, 9.295, 23.197], [9.954, 0.829, 22.641], [3.673, 2.871, 17.98], [8.967, 2.425, 24.875], [3.501, 10.116, 14.803], [1.903, 5.664, 22.264], [4.522, 1.315, 23.322], [8.12, 3.986, 19.536], [0.7, 0.135, 14.116], [8.244, 0.953, 23.757], [9.527, 9.918, 19.826], [10.322, 9.365, 21.89], [8.368, 4.08, 23.971], [9.399, 10.248, 17.204], [1.383, 0.726, 20.773], [4.477, 0.435, 18.384], [2.525, 7.696, 23.054], [1.521, 9.628, 22.802], [3.129, 4.799, 17.302], [5.276, 3.411, 14.334], [9.129, 2.678, 17.862], [5.343, 1.605, 13.274], [6.29, 9.633, 15.137], [7.205, 2.729, 14.682], [3.629, 4.048, 15.488], [2.036, 5.179, 13.8], [7.797, 6.639, 14.049], [7.742, 9.441, 16.455], [2.907, 2.798, 13.268], [5.513, 1.897, 17.615], [0.22, 8.658, 14.517], [1.009, 8.748, 16.148], [1.074, 8.39, 20.335], [8.714, 4.281, 13.163], [6.536, 3.606, 17.837], [8.89, 9.057, 14.831], [0.814, 4.2, 16.884], [3.864, 8.2, 16.432], [5.066, 10.439, 13.922], [2.307, 1.627, 15.672], [4.951, 1.765, 15.868], [6.569, 3.888, 20.64]]}, "structure_after_r2SCAN": {"cell_angstrom": [10.5, 10.5, 30.0], "elements": "Si O O Si Si Si Si O O Si Si O Si O O O O O O Si O O Si O O O O Si O Si O Si O O O O O O Si O O O Si O Si O Si Si O Si O Si Si O O Si O O O O O O O Si O Si O O O O O O O O O O Hf O O O O O O Hf Hf O Hf Hf Hf Hf O Hf O O Hf Hf Hf O O O O O O Hf Hf O O O O O O O Hf O O Hf O O O O O Hf O Hf O O O O O O O Hf O Hf O Hf Hf O O O Hf O Hf Hf O O O O O Sr Sr Ta O Ta Ta O O O O O O Sr Ta Sr O O", "tags": "1110011111001010100011011001101010001010101110000111001010011011011101011112112112111111121112112111212211211121221112212111221212211211211122111111111111111111111111", "positions_angstrom": [[0.16, 0.734, 12.768], [4.688, 5.064, 10.292], [3.002, 8.372, 11.078], [3.596, 3.694, 6.464], [5.059, 10.08, 8.284], [8.975, 4.459, 11.533], [10.046, 3.529, 16.664], [10.073, 9.892, 12.085], [9.338, 1.605, 13.089], [1.688, 7.511, 11.329], [6.963, 6.134, 8.052], [6.933, 4.547, 8.342], [9.78, 9.206, 10.669], [4.485, 0.013, 5.074], [5.736, 4.303, 12.548], [4.47, 0.942, 7.588], [1.104, 1.61, 11.79], [0.477, 1.61, 7.731], [4.698, 9.013, 7.136], [1.615, 8.083, 6.923], [3.834, 6.151, 12.674], [10.253, 5.809, 9.169], [4.222, 6.594, 6.417], [10.55, 4.246, 11.233], [8.078, 3.587, 10.553], [10.227, 4.294, 7.073], [6.672, 10.283, 8.451], [4.027, 9.598, 11.245], [2.569, 6.12, 15.958], [5.058, 1.201, 6.071], [8.62, 6.047, 11.391], [3.952, 9.093, 5.672], [9.873, 10.335, 9.518], [4.401, 7.62, 5.136], [2.312, 8.982, 5.714], [0.42, 6.954, 6.851], [1.284, 7.638, 12.904], [8.428, 6.353, 7.349], [4.375, 3.598, 9.625], [5.656, 6.439, 7.159], [0.442, 8.11, 10.457], [4.059, 3.789, 8.012], [2.728, 1.956, 11.835], [3.262, 2.812, 10.534], [7.188, 3.236, 9.249], [4.502, 2.638, 5.62], [7.608, 0.792, 7.552], [0.862, 3.185, 7.548], [8.03, 2.126, 8.423], [7.504, 7.124, 10.835], [5.047, 5.777, 17.359], [0.841, 4.936, 9.994], [9.959, 5.845, 7.59], [2.048, 3.235, 6.448], [8.309, 8.525, 10.914], [10.395, 0.1, 7.985], [6.938, 7.043, 9.353], [1.39, 3.783, 8.975], [3.802, 5.15, 5.816], [4.54, 9.761, 9.734], [3.314, 0.45, 11.717], [8.996, 0.065, 7.123], [10.003, 2.996, 15.125], [5.039, 5.578, 11.845], [0.916, 9.347, 7.724], [8.81, 2.796, 14.033], [5.737, 2.688, 9.684], [5.184, 9.356, 12.362], [6.688, 1.162, 6.236], [1.842, 5.978, 10.736], [2.917, 7.122, 7.332], [6.255, 6.788, 11.808], [4.157, 10.218, 20.693], [6.548, 5.052, 15.04], [9.38, 2.115, 20.128], [7.126, 0.082, 24.786], [6.941, 5.385, 16.893], [7.576, 7.371, 16.422], [9.056, 5.858, 23.146], [10.24, 7.53, 17.98], [4.4, 2.284, 20.588], [10.32, 3.818, 22.405], [1.768, 0.639, 17.868], [3.078, 1.306, 19.303], [0.738, 6.191, 16.803], [7.441, 5.971, 18.928], [0.947, 9.347, 18.26], [5.756, 6.227, 20.167], [0.559, 2.178, 21.375], [5.654, 5.658, 23.656], [9.541, 7.44, 21.042], [5.994, 2.23, 21.823], [2.758, 8.556, 18.105], [3.966, 9.25, 23.614], [5.877, 9.69, 19.86], [10.665, 5.735, 21.831], [7.992, 7.436, 22.44], [5.055, 7.886, 19.09], [7.389, 0.614, 16.9], [7.626, 9.113, 18.357], [7.038, 4.66, 24.63], [10.478, 6.65, 14.909], [0.758, 7.359, 22.91], [5.886, 9.701, 23.596], [3.001, 7.254, 19.573], [4.112, 7.309, 21.372], [7.8, 2.525, 22.696], [6.62, 5.941, 21.916], [9.741, 5.14, 20.026], [2.075, 5.868, 18.402], [2.378, 2.322, 22.531], [1.958, 3.044, 20.024], [3.13, 0.393, 22.358], [6.452, 7.729, 23.766], [6.894, 1.038, 19.357], [8.698, 7.557, 19.249], [9.223, 4.937, 16.922], [6.771, 0.114, 21.978], [5.012, 3.945, 22.632], [7.084, 8.109, 20.655], [3.899, 6.39, 24.158], [3.285, 3.885, 21.437], [4.096, 5.164, 19.889], [8.79, 0.696, 18.669], [8.934, 9.116, 23.057], [10.278, 0.65, 22.501], [3.999, 2.686, 17.859], [9.291, 2.246, 24.735], [3.702, 10.014, 14.74], [2.227, 5.484, 22.123], [4.846, 1.136, 23.182], [8.424, 3.817, 19.393], [0.875, 0.052, 14.073], [8.568, 0.774, 23.616], [9.842, 9.751, 19.713], [10.643, 9.18, 21.772], [8.692, 3.901, 23.831], [9.686, 10.066, 17.096], [1.707, 0.548, 20.635], [4.788, 0.245, 18.252], [2.849, 7.517, 22.914], [1.845, 9.448, 22.662], [3.427, 4.645, 17.272], [5.512, 3.326, 14.258], [9.426, 2.487, 17.711], [5.489, 1.567, 13.157], [6.523, 9.441, 15.059], [7.402, 2.606, 14.678], [3.918, 3.886, 15.435], [2.179, 5.026, 13.799], [8.03, 6.602, 13.999], [8.007, 9.298, 16.37], [2.966, 2.711, 13.226], [5.797, 1.717, 17.491], [0.458, 8.546, 14.464], [1.286, 8.612, 16.076], [1.405, 8.2, 20.235], [8.806, 4.184, 13.118], [6.816, 3.431, 17.689], [9.124, 8.908, 14.729], [1.104, 4.022, 16.758], [4.177, 8.041, 16.323], [5.294, 10.434, 13.966], [2.528, 1.525, 15.589], [5.224, 1.506, 15.718], [6.874, 3.721, 20.493]]}, "run_times": ["melt and quench of 2 cells with the learned potential PET-MAD, 64 runs (166 atoms): 3,141 to 6,192 s each on 4 vCPUs (AMD EPYC).", "r²SCAN relaxation, 128 runs (166 atoms): 117 to 1,399 s each on 16 vCPUs (AMD EPYC, Intel Xeon).", "HSE06 single point, 4 runs (166 atoms): 472 to 750 s each on 16 vCPUs (AMD EPYC, Intel Xeon)."]}